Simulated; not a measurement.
{"series": "Mo in the voids of amorphous W–N", "what_changes": "the share of N", "about": "These values are gathered from the members' own records, and the series may have further members that aren't given here. A pair of members is compared in the methods that have both. The methods disagree on it if two put it in opposite orders, each by more than any stated margin, and it's otherwise too close to tell if one is within that margin. Signs are counted likewise. A percentage is null where the mean size is within the margin. Agreement between methods doesn't show that they're right.", "quantities": [{"quantity": "the mean solution energy of an extra atom that was put into a void, against its element, in eV", "methods_and_checks": ["Plane-wave PAW DFT, on paths that a learned potential proposed, in cells of 100 to 120 atoms that learned potentials quenched. The other methods are single points on them, and PBEsol's and RPBE's are scaled to their own volumes. This missed its check. It rests on three loose measurements of Cu's activation energy, with a mark of 25% on average. The last probably includes the energy of solution, and our mean top over the element is 58% under it. We found no value that we could use for amorphous Ta–N, Ta–Si–N, Ti–Si–N, W–N or a carbide. In 32 scored cases in metallic glasses the same barrier was on average 53% off, and too low in all. So these single hops' barriers and rates shouldn't be taken for those of long-range diffusion. No solution energy was checked. Sites differ, so in nitrides and carbides a case's mean solution energy has a standard error of about 0.24 eV (34% of its typical size), and its mean barrier one of 0.23 eV (18%). In other hosts those are 0.16 eV (26%) and 0.18 eV (16%)."], "members": [{"member": "amorphous W₄N", "note": "In 1 of 6 places it took a host atom's site. Its record has doubts on 1 of 6 places.", "r²SCAN": 0.96, "PBEsol": 0.85, "RPBE": 0.9}, {"member": "amorphous W₂N"}, {"member": "amorphous WN", "note": "Its record has doubts on 2 of 6 places.", "r²SCAN": 0.0, "PBEsol": -0.42, "RPBE": 0.22}]}, {"quantity": "the mean barrier of the lowest single hop that was found from where it came to rest, in eV", "methods_and_checks": ["Plane-wave PAW DFT, on paths that a learned potential proposed, in cells of 100 to 120 atoms that learned potentials quenched. The other methods are single points on them, and PBEsol's and RPBE's are scaled to their own volumes. This missed its check. It rests on three loose measurements of Cu's activation energy, with a mark of 25% on average. The last probably includes the energy of solution, and our mean top over the element is 58% under it. We found no value that we could use for amorphous Ta–N, Ta–Si–N, Ti–Si–N, W–N or a carbide. In 32 scored cases in metallic glasses the same barrier was on average 53% off, and too low in all. So these single hops' barriers and rates shouldn't be taken for those of long-range diffusion. No solution energy was checked. Sites differ, so in nitrides and carbides a case's mean solution energy has a standard error of about 0.24 eV (34% of its typical size), and its mean barrier one of 0.23 eV (18%). In other hosts those are 0.16 eV (26%) and 0.18 eV (16%)."], "members": [{"member": "amorphous W₄N", "note": "In 1 of 6 places it took a host atom's site. Its record has doubts on 1 of 6 places.", "r²SCAN": 1.67, "PBEsol": 1.65, "RPBE": 1.54}, {"member": "amorphous W₂N", "note": "In 2 of 6 places it took a host atom's site. Its record has doubts on 2 of 6 places.", "r²SCAN": 1.37, "PBEsol": 1.46, "RPBE": 1.27}, {"member": "amorphous WN", "note": "Its record has doubts on 2 of 6 places.", "r²SCAN": 1.42, "PBEsol": 1.33, "RPBE": 1.34}], "agreement": {"margin": 0.05, "all methods": {"on_each_member's_sign": {"agree": 3, "disagree": 0}, "on_each_pair's_order": {"agree": 2, "disagree": 1}}, "PBEsol against r²SCAN": {"on_each_member's_sign": {"agree": 3, "disagree": 0}, "on_each_pair's_order": {"agree": 2, "disagree": 0, "too_close_to_tell": 1}, "mean_difference": -0.00667, "mean_absolute_difference_as_percent_of_the_mean_size": 4.5, "mean_absolute_difference_in_changes_between_members_as_percent_of_their_mean_size": 60.0}, "RPBE against r²SCAN": {"on_each_member's_sign": {"agree": 3, "disagree": 0}, "on_each_pair's_order": {"agree": 2, "disagree": 0, "too_close_to_tell": 1}, "mean_difference": -0.103, "mean_absolute_difference_as_percent_of_the_mean_size": 7.0, "mean_absolute_difference_in_changes_between_members_as_percent_of_their_mean_size": 16.7}}}, {"quantity": "the mean energy at that hop's top, against the guest's element, in eV", "methods_and_checks": ["Plane-wave PAW DFT, on paths that a learned potential proposed, in cells of 100 to 120 atoms that learned potentials quenched. The other methods are single points on them, and PBEsol's and RPBE's are scaled to their own volumes. This missed its check. It rests on three loose measurements of Cu's activation energy, with a mark of 25% on average. The last probably includes the energy of solution, and our mean top over the element is 58% under it. We found no value that we could use for amorphous Ta–N, Ta–Si–N, Ti–Si–N, W–N or a carbide. In 32 scored cases in metallic glasses the same barrier was on average 53% off, and too low in all. So these single hops' barriers and rates shouldn't be taken for those of long-range diffusion. No solution energy was checked. Sites differ, so in nitrides and carbides a case's mean solution energy has a standard error of about 0.24 eV (34% of its typical size), and its mean barrier one of 0.23 eV (18%). In other hosts those are 0.16 eV (26%) and 0.18 eV (16%)."], "members": [{"member": "amorphous W₄N", "note": "In 1 of 6 places it took a host atom's site. Its record has doubts on 1 of 6 places.", "r²SCAN": 2.63, "PBEsol": 2.49, "RPBE": 2.44}, {"member": "amorphous W₂N"}, {"member": "amorphous WN", "note": "Its record has doubts on 2 of 6 places.", "r²SCAN": 1.42, "PBEsol": 0.91, "RPBE": 1.57}]}]}